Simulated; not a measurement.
{"title": "A matched pair for the selective deposition of Al₂O₃: AlMe₂(OiPr), with SiMe₃(NMe₂) as the inhibitor, on Cu(111) and on Al₂O₃", "precursor": "AlMe₂(OiPr) [isopropoxodimethylaluminium]", "inhibitor": "SiMe₃(NMe₂) [(dimethylamino)trimethylsilane]", "co-reactant": "H₂O [water]", "series": ["Selective deposition: AlMe₂(OiPr) [isopropoxodimethylaluminium], after each inhibitor, on two surfaces. The first is bare Cu(111), and the second is amorphous Al₂O₃ with 7.2 OH per nm²"], "method": "Plane-wave PAW DFT, on periodic slabs. Learned potentials quenched any glass and proposed the poses and paths, and r²SCAN+rVV10 refined the lowest, so it gives the structures, bond lengths and charges. The other functionals' energies are single points on those structures, with hybrids only where the slab has a gap. A lower pose or path may exist, and only a few sorts of first reaction were searched. On a layer those were up to three sorts at what is left of the surface, and one attack on the inhibitor.", "known_errors": "Such calculations failed our test of whether they predict a measured selectivity. A kinetic rule, which we fixed beforehand, turned their energies into a call of growth on one surface, on the other, or with no selectivity. It was right for 22 of 50 published cases (44%), where always saying “no selectivity” is right for 25. Of the 25 selective cases it got 6 and had 3 backwards, and it called 9 of the other 25 selective. Where all the functionals agreed it was right for 19 of 38. On 24 further cases it got 11, as does that same guess. This tests the slabs, the energies and that rule together, and says nothing of any one energy's accuracy. The simpler comparisons of rates that are given here weren't tested themselves, and neither they nor the methods' agreement should be read as a forecast of whether or where a film grows. Each surface is one small, ideal patch, which is taken to stay as it is. A rate is that of the most reactive site that was found, however scarce, so a face with few such sites can seem as reactive as one with many. Steps, grain boundaries, dirt, later reactions, the precursor's decomposition in the gas and the growth of nuclei are left out, so a ratio of first steps' rates isn't a film's selectivity. This method's transition states missed our check against measurements: r²SCAN+rVV10 put 18 of 19, mostly of small molecules on silicon and metals, lower against the gas than experiments do, and was off by 0.38 eV on average (76% of their mean size, or 3.7 decades in a rate at 250 °C), and rev-vdW-DF2 by 0.30 eV (59%). A second check judged r²SCAN+rVV10's mean errors by pass marks that we fixed beforehand. Its measurements are mostly of small molecules, and its desorptions mostly of weakly bound ones, near 200 K. The 55 free-energy barriers to desorption from metals were 22% off, mostly too high, which passes, but is no better than guessing one value for all (rev-vdW-DF2 was 30% off, mostly too low, and misses). Without Au and Ag r²SCAN+rVV10's error is 32%, which would miss. The 31 on bare oxides and graphite were 18% off, which passes (rev-vdW-DF2 was 29% off, and misses). The 20 prefactors of desorption were 1.5 decades off, mostly too high, which only just passes, but is no better than guessing one value for all. The 16 free-energy barriers to a first reaction on metals were 26% off, mostly too low, which misses (rev-vdW-DF2 was 26% off, mostly too low, and misses). The 14 free-energy barriers to a layer's decomposition on metals were 51% off, mostly too high, which misses, and is no better than guessing one value for all (rev-vdW-DF2 was 50% off, and misses). The worst was four times too high, in a perfect layer that left its fragments no free site, and 3 more layers gave no value. The 10 chances that a precursor reacts at a collision were 4.2 decades off, too high in 8, which misses, and is no better than guessing one value for all (rev-vdW-DF2 was 4.0 decades off, too high in 8, and misses). About half of those references are our estimates from the dose that saturates a face, whereas the calculation is for its best site. The 12 chances that H₂ or CH₄ reacts at a collision with a metal were 1.6 decades off, too high in 12, which passes (rev-vdW-DF2 was 1.0 decades off, too high in 10, and passes). The 43 full layers' densities were 27% off, which misses. On metals the outcome was right for 42 of 43 molecules that react on heating, and 18 of 27 that leave whole, which misses. Another 5 of its slowest cases hadn't ended. No rate was checked for a precursor of Mo, Ru or Hf, on a native oxide, or for any precursor on a layer. The Al₂O₃ slab isn't in its lowest form. The values here count from the slab as it was prepared, unless they say otherwise.", "definitions": "Energies are electronic ones, in eV, with no zero-point term. A binding energy, a top and a reaction energy count from the surface and the molecule apart, and are negative where they lie lower. A reaction's top is its highest saddle, or what stands in for one, and its products may lie higher still. Its barrier is that top above the whole molecule's bound state, as it's given. No barrier was searched between that state and the gas or a path's start, so the desorption barrier is taken as the binding's size. A reaction's values are those of the site where its path was followed, and its product may lie lower at another. A table of the fastest reaction's rates takes each method's own fastest at each temperature. But on a layer each reaction's way in from the gas was followed too, and gives the top where it's the harder step. A layer's loss counts from the intact layer, with any co-reactant apart. It's that of one of the better-held molecules, so a weaker one may go sooner, and the last ones later. A method that has no value for it is given r²SCAN+rVV10's in the fates. Those and the uptakes are a freshly dosed layer's, before any co-reactant. A star marks what is bound to the surface, and ·H a molecule or ligand that has taken up a hydrogen.", "rates": {"about": "Rates are by transition-state theory, from each named method's energies on r²SCAN+rVV10's structures, with a value for each temperature. The spread is the range of the methods' logarithms. rev-vdW-DF2 and optB88-vdW are close kin, so their agreement shows little. Gases are ideal, with their translation, rigid rotation, symmetry number and spin. Calculated vibrations are r²SCAN+rVV10's harmonic ones, of the whole molecule and of the surface's light atoms that it engages. A small imaginary one counts as real, and any under 50 cm⁻¹ is raised to that. Estimated vibrations come from a rule of ours, which turns a gas's rigid motions into soft vibrations and is fitted to calculated ones, so their prefactors are only typical ones. On 919 calculated states, most of them outside that fit, it misses the free energy's thermal part by 12% on average (about 13-fold in a rate at 280 °C), and by far more with bulky ligands, so it's shifted to match a like calculated state where there is one. For a bulky precursor that is bonded or reacting on an insulator's layer, that shift instead comes from fits of ours to how tightly its structure is held, made on about 4,000 calculated states. With each face left out in turn, they miss those states' thermal part by 5% on average (about threefold in a rate at 250 °C). They're less sure in the most crowded states, and at a top that is no saddle. Every site is taken to cover 0.2 nm², to match the calculated one, to ignore its neighbours and to trap each molecule that strikes it while it's empty. Desorption follows from that by detailed balance. “At once” marks a constant over kT/h, about 10¹³ s⁻¹, where this theory fails and no spread is given. A reaction's rate is how fast an unreacted site is converted for good, if that were its only reaction. A product can fall back until its by-product leaves, or until a further step uses it up, which is assumed to take a second. Only the time that a site spends unreacted is counted, so a rate can exceed that step's. A layer's group that leaves as a molecule counts as lost only once it's in the gas. An H atom that splits off an arriving molecule on a metal is assumed not to return. The rate includes the wait for a molecule, so it can't exceed the collisions, and methods that all reach that limit may still differ on the barrier. Tunnelling, other conformers and a weakly bound molecule's free gliding are left out, so the spread isn't the whole error. These are single steps on an ideal face, and not rates of growth.", "celsius": [150, 250, 350], "pressures_Pa": {"precursor": 10, "inhibitor": 100, "co-reactant": 100}}, "surfaces": {"Cu(111)": {"is": "bare Cu(111)", "work_function_eV": {"r²SCAN+rVV10": 4.93}}, "Al₂O₃": {"is": "amorphous Al₂O₃ with 7.2 OH per nm²", "note": "This is one patch of 1.1 nm² of one glass, whose sites differ from each other and from other patches'.", "slab's_band_edges_from_the_vacuum_eV": {"r²SCAN+rVV10": {"highest_filled": -6.72, "lowest_empty": -2.14}, "HSE06-D3(BJ)": {"highest_filled": -7.6, "lowest_empty": -1.92}}}}, "precursor_on_the_clean_surfaces": {"Cu(111)": {"cell": "0.88 nm², 64 atoms before the gas, 4×4 k-points and 540 eV", "whole_molecule": {"held_by": "1 bond between its O and the face's Cu and 3 bonds between its Al and the face's Cu", "shortest_distances_Å": {"its O to the face's Cu": 2.02, "its Al to the face's Cu": 2.65}, "its_most_stretched_bond": "Al–O, by 6%", "bader_charge_of_the_bound_molecule_e": 0.03, "binding_energy_eV": {"r²SCAN+rVV10": -1.56, "rev-vdW-DF2": -1.14, "optB88-vdW": -1.29, "spread": "0.42 eV (27%)"}, "vibrations": "calculated", "desorption": {"log10_prefactor_per_second_at_250_C": 18.3, "log10_rate_constant_per_second": {"r²SCAN+rVV10": [0.4, 3.8, 6.1], "rev-vdW-DF2": [5.3, 7.8, 9.5], "optB88-vdW": [3.6, 6.4, 8.3], "spread": [4.9, 4.0, 3.4]}}}, "fastest_reaction_by_r²SCAN+rVV10_at_250_C": {"equation": "AlMe₂(OiPr) → C₅H₁₂AlO* + H*, by C–H scission", "doubts": ["Some of these results are doubtful; see the notes after them."], "sort": "scission of one of its C–H bonds", "lengths_at_its_top_Å": {"C–H, parting": 1.71}, "bader_charge_of_the_gas's_atoms_at_its_end_e": 0.25, "barrier_eV": {"r²SCAN+rVV10": 0.81, "rev-vdW-DF2": 0.79, "optB88-vdW": 0.86, "spread": "0.07 eV (9%)"}, "top_eV": {"r²SCAN+rVV10": -0.74, "rev-vdW-DF2": -0.35, "optB88-vdW": -0.43, "spread": "0.39 eV (53%)"}, "reaction_energy_eV": {"r²SCAN+rVV10": -0.97, "rev-vdW-DF2": -0.57, "optB88-vdW": -0.64, "spread": "0.40 eV (41%)"}, "vibrations": "calculated", "log10_prefactor_per_second_at_250_C": 12.8, "notes_on_the_results": {"doubts": ["By r²SCAN+rVV10 at 250 °C its H could return within a second, so its rate holds only if that H is carried off."]}}, "log10_rate_of_the_fastest_reaction_per_site_per_second": {"r²SCAN+rVV10": [4.3, 4.3, 4.3], "rev-vdW-DF2": [3.9, 3.1, 2.4], "optB88-vdW": [4.0, 3.7, 3.0], "spread": [0.4, 1.2, 1.9]}, "other_reactions": [{"equation": "AlMe₂(OiPr) → AlMe(OiPr)* + Me*", "r²SCAN+rVV10": {"top_eV": -1.24, "reaction_energy_eV": -1.48}, "notes_on_the_results": {"doubts": ["At 250 °C its product mostly falls back."]}}, {"equation": "AlMe₂(OiPr) → AlMe₂* + OiPr*", "r²SCAN+rVV10": {"top_eV": -0.79, "reaction_energy_eV": -0.96}, "notes_on_the_results": {"doubts": ["At 250 °C its product mostly falls back."]}}]}, "Al₂O₃": {"cell": "1.11 nm², 111 atoms before the gas, 1×1 k-points and 540 eV", "doubts": ["Some of these results are doubtful; see the notes after them."], "whole_molecule": {"held_by": "1 bond between its O and the face's Al and 1 bond between its Al and the face's O", "shortest_distances_Å": {"its O to the face's Al": 1.88, "its Al to the face's O": 1.89}, "its_most_stretched_bond": "Al–O, by 11%", "bader_charge_of_the_bound_molecule_e": 0.01, "binding_energy_eV": {"r²SCAN+rVV10": -2.67, "rev-vdW-DF2": -2.31, "optB88-vdW": -2.59, "HSE06-D3(BJ)": -2.67, "ωB97M-V": -2.74, "spread": "0.43 eV (16%)"}, "vibrations": "calculated", "desorption": {"log10_prefactor_per_second_at_250_C": 21.2, "log10_rate_constant_per_second": {"r²SCAN+rVV10": [-8.7, -3.0, 0.9], "rev-vdW-DF2": [-4.4, 0.5, 3.8], "optB88-vdW": [-7.8, -2.2, 1.5], "HSE06-D3(BJ)": [-8.7, -3.0, 0.9], "ωB97M-V": [-9.6, -3.7, 0.3], "spread": [5.2, 4.2, 3.5]}}}, "fastest_reaction_by_r²SCAN+rVV10_at_250_C": {"equation": "O–H* + AlMe₂(OiPr) → O–AlMe₂* + iPrOH", "doubts": ["Some of these results are doubtful; see the notes after them."], "sort": "exchange of its OiPr with the face's O–H", "lengths_at_its_top_Å": {"O–H, parting": 1.25, "H–O, forming": 1.18, "Al–O, forming": 1.83}, "barrier_eV": {"r²SCAN+rVV10": 0.25, "rev-vdW-DF2": 0.15, "optB88-vdW": 0.18, "HSE06-D3(BJ)": 0.25, "ωB97M-V": 0.41, "spread": "0.26 eV (104%)"}, "top_eV": {"r²SCAN+rVV10": -2.41, "rev-vdW-DF2": -2.15, "optB88-vdW": -2.41, "HSE06-D3(BJ)": -2.41, "ωB97M-V": -2.33, "spread": "0.26 eV (11%)"}, "reaction_energy_with_the_by_product_in_the_gas_eV": {"r²SCAN+rVV10": -1.79, "rev-vdW-DF2": -1.56, "optB88-vdW": -1.71, "HSE06-D3(BJ)": -1.85, "ωB97M-V": -1.8, "spread": "0.29 eV (16%)"}, "desorption_barrier_of_the_by_product_eV": {"r²SCAN+rVV10": 0.62, "rev-vdW-DF2": 0.61, "optB88-vdW": 0.71, "HSE06-D3(BJ)": 0.56, "ωB97M-V": 0.56, "spread": "0.15 eV (24%)"}, "vibrations": "calculated and estimated", "log10_prefactor_per_second_at_250_C": 13.7, "notes_on_the_results": {"doubts": ["A neighbouring proton served, and at the path's end its group hasn't got the reacting group's own in return.", "Its top has no imaginary vibration among the atoms that were moved, so it's very flat, or needs more of the face to move."]}}, "log10_rate_of_the_fastest_reaction_per_site_per_second": {"r²SCAN+rVV10": [4.4, 4.3, 4.3], "rev-vdW-DF2": [4.4, 4.3, 4.3], "optB88-vdW": [4.4, 4.3, 4.3], "HSE06-D3(BJ)": [4.4, 4.3, 4.3], "ωB97M-V": [4.4, 4.3, 4.3], "spread": [0.0, 0.0, 0.0]}, "other_reactions": [{"equation": "AlMe₂(OiPr) → AlC₅H₁₃O(H)*, with what it took from the face in brackets", "r²SCAN+rVV10": {"reaction_energy_eV": -2.57}, "notes_on_the_results": {"doubts": ["No barrier was found.", "At 250 °C its product mostly falls back."]}}, {"equation": "O–H* + AlMe₂(OiPr) → O–AlMe(OiPr)* + CH₄", "r²SCAN+rVV10": {"top_eV": -1.9, "reaction_energy_with_the_by_product_in_the_gas_eV": -3.25}}], "notes_on_the_results": {"doubts": ["One of the face's protons moved to, or well towards, another atom under the bound molecule. The binding includes that, and no barrier to it was searched for."]}}}, "inhibitor_on_the_clean_surfaces": {"Cu(111)": {"cell": "0.88 nm², 64 atoms before the gas, 4×4 k-points and 510 eV", "whole_molecule": {"held_by": "no bond or hydrogen bond, going by distances", "shortest_distances_Å": {"its N to the face's Cu": 2.36}, "its_most_stretched_bond": "Si–N, by 4%", "bader_charge_of_the_bound_molecule_e": 0.0, "binding_energy_eV": {"r²SCAN+rVV10": -0.93, "rev-vdW-DF2": -0.66, "optB88-vdW": -0.81, "spread": "0.27 eV (29%)"}, "vibrations": "calculated", "desorption": {"log10_prefactor_per_second_at_250_C": 18.0, "log10_rate_constant_per_second": {"r²SCAN+rVV10": [7.8, 9.7, 11.0], "rev-vdW-DF2": [11.0, 12.4, "at once"], "optB88-vdW": [9.2, 10.9, 12.0], "spread": [3.2, 2.7, null]}}}, "fastest_reaction_by_r²SCAN+rVV10_at_250_C": {"equation": "SiMe₃(NMe₂) → C₅H₁₄NSi* + H*, by C–H scission", "doubts": ["Some of these results are doubtful; see the notes after them."], "sort": "scission of one of its C–H bonds", "lengths_at_its_top_Å": {"C–H, parting": 2.1}, "bader_charge_of_the_gas's_atoms_at_its_end_e": -0.26, "barrier_eV": {"r²SCAN+rVV10": 0.96, "rev-vdW-DF2": 0.87, "optB88-vdW": 0.94, "spread": "0.09 eV (9%)"}, "top_eV": {"r²SCAN+rVV10": 0.03, "rev-vdW-DF2": 0.21, "optB88-vdW": 0.13, "spread": "0.18 eV"}, "reaction_energy_eV": {"r²SCAN+rVV10": -0.37, "rev-vdW-DF2": -0.09, "optB88-vdW": -0.17, "spread": "0.28 eV (76%)"}, "vibrations": "calculated", "log10_prefactor_per_second_at_250_C": 13.2, "notes_on_the_results": {"doubts": ["By r²SCAN+rVV10 at 250 °C its H could return within a second, so its rate holds only if that H is carried off."]}}, "log10_rate_of_the_fastest_reaction_per_site_per_second": {"r²SCAN+rVV10": [0.8, 0.7, 0.7], "rev-vdW-DF2": [-1.3, -1.0, -0.8], "optB88-vdW": [-0.3, -0.2, -0.1], "spread": [2.1, 1.7, 1.5]}, "other_reactions": [{"equation": "SiMe₃(NMe₂) → SiMe₃* + NMe₂*", "r²SCAN+rVV10": {"top_eV": 0.87, "reaction_energy_eV": -0.45}}]}, "Al₂O₃": {"cell": "1.11 nm², 111 atoms before the gas, 1×1 k-points and 540 eV", "whole_molecule": {"held_by": "1 bond between its N and the face's Al", "shortest_distances_Å": {"its N to the face's Al": 2.11}, "its_most_stretched_bond": "Si–N, by 6%", "bader_charge_of_the_bound_molecule_e": 0.01, "binding_energy_eV": {"r²SCAN+rVV10": -1.18, "rev-vdW-DF2": -1.04, "optB88-vdW": -1.27, "HSE06-D3(BJ)": -1.15, "ωB97M-V": -1.3, "spread": "0.26 eV (22%)"}, "vibrations": "calculated", "desorption": {"log10_prefactor_per_second_at_250_C": 20.1, "log10_rate_constant_per_second": {"r²SCAN+rVV10": [7.9, 10.2, 11.8], "rev-vdW-DF2": [9.6, 11.6, 12.9], "optB88-vdW": [6.8, 9.4, 11.1], "HSE06-D3(BJ)": [8.2, 10.5, 12.0], "ωB97M-V": [6.4, 9.1, 10.8], "spread": [3.2, 2.5, 2.1]}}}, "fastest_reaction_by_r²SCAN+rVV10_at_250_C": {"equation": "O–H* + SiMe₃(NMe₂) → O–SiMe₃* + HNMe₂", "doubts": ["Some of these results are doubtful; see the notes after them."], "sort": "exchange of its NMe₂ with the face's O–H", "lengths_at_its_top_Å": {"O–H, parting": 1.99, "H–N, forming": 1.04, "Si–O, forming": 2.71}, "barrier_eV": {"r²SCAN+rVV10": 0.79, "rev-vdW-DF2": 0.74, "optB88-vdW": 0.76, "HSE06-D3(BJ)": 0.78, "ωB97M-V": 0.87, "spread": "0.13 eV (16%)"}, "top_eV": {"r²SCAN+rVV10": -0.39, "rev-vdW-DF2": -0.3, "optB88-vdW": -0.51, "HSE06-D3(BJ)": -0.37, "ωB97M-V": -0.43, "spread": "0.21 eV (54%)"}, "reaction_energy_with_the_by_product_in_the_gas_eV": {"r²SCAN+rVV10": -1.04, "rev-vdW-DF2": -0.95, "optB88-vdW": -1.1, "HSE06-D3(BJ)": -1.12, "ωB97M-V": -1.07, "spread": "0.17 eV (16%)"}, "desorption_barrier_of_the_by_product_eV": {"r²SCAN+rVV10": 0.86, "rev-vdW-DF2": 0.82, "optB88-vdW": 0.94, "HSE06-D3(BJ)": 0.86, "ωB97M-V": 0.81, "spread": "0.13 eV (15%)"}, "vibrations": "calculated", "log10_prefactor_per_second_at_250_C": 13.1, "notes_on_the_results": {"doubts": ["Its saddle is very loose, or another motion's."]}}, "log10_rate_of_the_fastest_reaction_per_site_per_second": {"r²SCAN+rVV10": [1.1, 0.5, 0.1], "rev-vdW-DF2": [0.0, -0.4, -0.6], "optB88-vdW": [2.5, 1.6, 1.1], "HSE06-D3(BJ)": [0.8, 0.3, -0.1], "ωB97M-V": [1.5, 0.9, 0.4], "spread": [2.5, 2.0, 1.7]}, "other_reactions": [{"equation": "SiMe₃(NMe₂) → SiMe₃* + NMe₂*", "r²SCAN+rVV10": {"top_eV": 0.2, "reaction_energy_eV": 0.02}, "notes_on_the_results": {"doubts": ["At 250 °C its product mostly falls back."]}}]}}, "inhibitor_layers": {"Cu(111)": {"form": "a layer of SiC₅H₁₄N from SiMe₃(NMe₂), held by C–Cu bonds (SiMe₃(NMe₂) → SiC₅H₁₄N* + ½ H₂)", "height_Å": 6.2, "bonds_to_the_face": {"C–Cu": {"for_each_molecule": 1.5, "mean_Å": 2.17}, "N–Cu": {"for_each_molecule": 0.2, "mean_Å": 2.19}}, "share_of_the_face_hidden_from_above": 0.98, "widest_opening_from_above_Å": 0.5, "widest_opening_with_one_missing_Å": 5.2, "energy_of_adding_the_first_eV": {"r²SCAN+rVV10": -0.1, "rev-vdW-DF2": 0.21, "optB88-vdW": 0.15, "spread": "0.31 eV (310%)"}, "notes_on_the_results": {"doubts": ["By r²SCAN+rVV10 this form wouldn't be taken up in 100 s at 100 Pa and then stay for a second, between 100 and 300 °C, so the layer may not form.", "At 200 °C, with the inhibitor at 100 Pa and what it gives off at 0.1 Pa, this layer's free energy is about 2.2 eV a cell above that of the clean face, by r²SCAN+rVV10 and a lone molecule's thermal terms. So it would fill only with more of the inhibitor, or less of that gas."]}}, "Al₂O₃": {"form": "a layer of SiC₃H₉ from SiMe₃(NMe₂), held by Si–O bonds, in place of some of the face's H (SiMe₃(NMe₂) + H* → SiC₃H₉* + C₂H₇N)", "molecules_in_the_cell": 3, "molecules_per_nm2": 2.7, "height_Å": 3.8, "bonds_to_the_face": {"Si–O": {"for_each_molecule": 1.0, "mean_Å": 1.63}}, "share_of_the_face_hidden_from_above": 0.8, "widest_opening_from_above_Å": 3.7, "widest_opening_with_one_missing_Å": 4.5, "face's_protons_left_in_the_cell": {"O–H": 5}, "energy_of_adding_the_first_eV": {"r²SCAN+rVV10": -1.11, "rev-vdW-DF2": -0.98, "optB88-vdW": -1.13, "HSE06-D3(BJ)": -1.21, "ωB97M-V": -1.12, "spread": "0.23 eV (21%)"}, "loss_by_heat": {"equation": "C₃H₉OSi* + H* → C₃H₁₀OSi", "top_eV": {"r²SCAN+rVV10": 0.56, "rev-vdW-DF2": 0.49, "optB88-vdW": 0.5, "HSE06-D3(BJ)": 0.61, "ωB97M-V": 0.6, "spread": "0.12 eV (21%)"}, "note": "In r²SCAN+rVV10 its top is crossed far faster than this, and the rate is set by the escape of what leaves.", "reaction_energy_with_the_by_product_adsorbed_eV": {"r²SCAN+rVV10": 0.43, "rev-vdW-DF2": 0.39, "optB88-vdW": 0.38, "HSE06-D3(BJ)": 0.45, "ωB97M-V": 0.38, "spread": "0.07 eV (16%)"}, "reaction_energy_with_the_by_product_in_the_gas_eV": {"r²SCAN+rVV10": 1.61, "rev-vdW-DF2": 1.56, "optB88-vdW": 1.82, "HSE06-D3(BJ)": 1.65, "ωB97M-V": 1.65, "spread": "0.26 eV (16%)"}, "vibrations": "calculated", "log10_rate_per_molecule_per_second": {"r²SCAN+rVV10": [0.8, 4.3, 6.6], "rev-vdW-DF2": [1.3, 4.7, 7.0], "optB88-vdW": [-1.7, 2.3, 5.0], "HSE06-D3(BJ)": [0.3, 3.9, 6.3], "ωB97M-V": [0.2, 3.8, 6.3], "spread": [3.0, 2.4, 2.0]}}, "loss_by_H₂O": {"equation": "C₃H₉OSi* + H₂O → C₃H₁₀OSi + OH*", "doubts": ["Some of these results are doubtful; see the notes after them."], "top_eV": {"r²SCAN+rVV10": 0.39, "rev-vdW-DF2": 0.47, "optB88-vdW": 0.47, "HSE06-D3(BJ)": 0.58, "ωB97M-V": 0.52, "spread": "0.19 eV (49%)"}, "reaction_energy_with_the_by_product_in_the_gas_eV": {"r²SCAN+rVV10": 0.65, "rev-vdW-DF2": 0.58, "optB88-vdW": 0.78, "HSE06-D3(BJ)": 0.81, "ωB97M-V": 0.76, "spread": "0.23 eV (35%)"}, "vibrations": "calculated", "log10_rate_per_molecule_per_second": {"r²SCAN+rVV10": [-3.2, -2.3, -1.7], "rev-vdW-DF2": [-4.2, -3.1, -2.4], "optB88-vdW": [-4.2, -3.1, -2.4], "HSE06-D3(BJ)": [-5.4, -4.1, -3.2], "ωB97M-V": [-4.8, -3.6, -2.7], "spread": [2.2, 1.8, 1.5]}, "notes_on_the_results": {"doubts": ["A stretch of its way has no located saddle, and a higher one may lie there."]}}}}, "precursor_on_a_full_layer": {"Cu(111)": "It wasn't calculated, since this layer isn't shown to stay at any of these temperatures, by any of the methods.", "Al₂O₃": {"note": "These take the layer as given, though r²SCAN+rVV10 doesn't show it to stay at 150 or 250 or 350 °C.", "cell": "1.11 nm², with 147 atoms in the slab and its layer, 1×1 k-points and a cutoff of 540 eV", "not_searched": ["The clean face's reaction AlMe₂(OiPr) → AlC₅H₁₃O(H)*, with what it took from the face in brackets wasn't searched here."], "whole_molecule": {"held_by": "bonding of its Al to the face's O and hydrogen bonding of its O to the face's H", "shortest_distances_Å": {"its O to the face's H": 1.54, "its Al to the face's O": 1.92}, "height_of_its_Al_above_the_undisturbed_layer's_highest_heavy_atom_Å": -1.1, "bader_charge_of_the_bound_molecule_e": 0.07, "binding_energy_eV": {"r²SCAN+rVV10": -1.32, "rev-vdW-DF2": -1.03, "optB88-vdW": -1.37, "HSE06-D3(BJ)": -1.3, "ωB97M-V": -1.44, "spread": "0.41 eV (31%)"}, "vibrations": "estimated", "desorption": {"log10_prefactor_per_second_at_250_C": 21.4, "log10_rate_constant_per_second": {"r²SCAN+rVV10": [7.1, 9.8, 11.7], "rev-vdW-DF2": [10.5, 12.6, "at once"], "optB88-vdW": [6.6, 9.4, 11.3], "HSE06-D3(BJ)": [7.4, 10.1, 11.9], "ωB97M-V": [5.6, 8.7, 10.7], "spread": [4.9, 3.9, null]}}}, "fastest_reaction_by_r²SCAN+rVV10_at_250_C": {"equation": "O–H* + AlMe₂(OiPr) → O–AlMe₂* + iPrOH", "doubts": ["Some of these results are doubtful; see the notes after them."], "sort": "exchange of its OiPr with the face's O–H", "lengths_at_its_top_Å": {"O–H, parting": 1.22, "H–O, forming": 1.26, "Al–O, forming": 1.96}, "barrier_eV": {"r²SCAN+rVV10": 1.06, "rev-vdW-DF2": 1.03, "optB88-vdW": 1.03, "HSE06-D3(BJ)": 1.09, "ωB97M-V": 1.1, "spread": "0.07 eV (7%)"}, "top_eV": {"r²SCAN+rVV10": -0.26, "rev-vdW-DF2": 0.0, "optB88-vdW": -0.33, "HSE06-D3(BJ)": -0.21, "ωB97M-V": -0.34, "spread": "0.34 eV (131%)"}, "reaction_energy_with_the_by_product_in_the_gas_eV": {"r²SCAN+rVV10": -0.7, "rev-vdW-DF2": -0.52, "optB88-vdW": -0.67, "HSE06-D3(BJ)": -0.77, "ωB97M-V": -0.79, "spread": "0.27 eV (39%)"}, "vibrations": "calculated and estimated", "log10_prefactor_per_second_at_250_C": 12.7, "notes_on_the_results": {"doubts": ["Its product is a lower form that another search met, perhaps at another place, and no path to that form was searched."]}}, "log10_rate_of_the_fastest_reaction_per_site_per_second": {"r²SCAN+rVV10": [-1.4, -2.0, -2.4], "rev-vdW-DF2": [-4.5, -4.6, -4.6], "optB88-vdW": [-0.6, -1.4, -1.9], "HSE06-D3(BJ)": [-2.0, -2.5, -2.9], "ωB97M-V": [-0.5, -1.3, -1.8], "spread": [4.0, 3.3, 2.8]}, "other_reactions": [{"equation": "O–H* + AlMe₂(OiPr) → O–AlMe(OiPr)* + CH₄", "r²SCAN+rVV10": {"top_eV": -0.11, "reaction_energy_with_the_by_product_in_the_gas_eV": -2.13}}, {"equation": "O–[C₃H₉Si]* + AlMe₂(OiPr) → O–AlMe(OiPr)* + [C₃H₉Si]Me, where the inhibitor's group is in square brackets", "r²SCAN+rVV10": {"top_eV": 0.14, "reaction_energy_with_the_by_product_in_the_gas_eV": -0.48}}]}}, "precursor_on_a_layer_with_one_molecule_missing": {"Cu(111)": "It wasn't calculated, since this layer isn't shown to stay at any of these temperatures, by any of the methods.", "Al₂O₃": {"note": "These take the layer as given, though r²SCAN+rVV10 doesn't show it to stay at 150 or 250 or 350 °C.", "cell": "1.11 nm², with 135 atoms in the slab and its layer, 1×1 k-points and a cutoff of 540 eV", "not_searched": ["The clean face's reaction AlMe₂(OiPr) → AlC₅H₁₃O(H)*, with what it took from the face in brackets wasn't searched here."], "whole_molecule": {"held_by": "bonding of its Al to the face's O and hydrogen bonding of its O to the face's H", "shortest_distances_Å": {"its O to the face's H": 1.48, "its Al to the face's O": 1.86}, "height_of_its_Al_above_the_undisturbed_layer's_highest_heavy_atom_Å": -1.7, "bader_charge_of_the_bound_molecule_e": 0.07, "binding_energy_eV": {"r²SCAN+rVV10": -2.4, "rev-vdW-DF2": -2.14, "optB88-vdW": -2.53, "HSE06-D3(BJ)": -2.41, "ωB97M-V": -2.44, "spread": "0.39 eV (16%)"}, "vibrations": "estimated", "desorption": {"log10_prefactor_per_second_at_250_C": 20.3, "log10_rate_constant_per_second": {"r²SCAN+rVV10": [-7.0, -1.8, 1.8], "rev-vdW-DF2": [-3.9, 0.8, 3.9], "optB88-vdW": [-8.5, -3.0, 0.7], "HSE06-D3(BJ)": [-7.1, -1.9, 1.7], "ωB97M-V": [-7.4, -2.1, 1.5], "spread": [4.6, 3.8, 3.2]}}}, "fastest_reaction_by_r²SCAN+rVV10_at_250_C": {"equation": "O–H* + AlMe₂(OiPr) → O–AlMe₂* + iPrOH", "doubts": ["Some of these results are doubtful; see the notes after them."], "sort": "exchange of its OiPr with the face's O–H", "lengths_at_its_top_Å": {"O–H, parting": 1.21, "H–O, forming": 1.23, "Al–O, forming": 1.84}, "barrier_eV": {"r²SCAN+rVV10": 0.03, "rev-vdW-DF2": 0.02, "optB88-vdW": 0.02, "HSE06-D3(BJ)": 0.05, "ωB97M-V": 0.06, "spread": "0.04 eV"}, "top_eV": {"r²SCAN+rVV10": -2.37, "rev-vdW-DF2": -2.12, "optB88-vdW": -2.5, "HSE06-D3(BJ)": -2.36, "ωB97M-V": -2.37, "spread": "0.38 eV (16%)"}, "reaction_energy_with_the_by_product_in_the_gas_eV": {"r²SCAN+rVV10": -1.84, "rev-vdW-DF2": -1.61, "optB88-vdW": -1.81, "HSE06-D3(BJ)": -1.9, "ωB97M-V": -1.89, "spread": "0.29 eV (16%)"}, "vibrations": "estimated", "notes_on_the_results": {"doubts": ["Its product is a lower form that another search met, perhaps at another place, and no path to that form was searched.", "Other bonds changed too, or an inhibitor was pushed up, and the energies include that."]}}, "log10_rate_of_the_fastest_reaction_per_site_per_second": {"r²SCAN+rVV10": [4.4, 4.3, 4.3], "rev-vdW-DF2": [4.4, 4.3, 4.3], "optB88-vdW": [4.4, 4.3, 4.3], "HSE06-D3(BJ)": [4.4, 4.3, 4.3], "ωB97M-V": [4.4, 4.3, 4.3], "spread": [0.0, 0.0, 0.0]}, "other_reactions": [{"equation": "O–H* + AlMe₂(OiPr) → O–AlMe(OiPr)* + CH₄", "doubts": ["Some of these results are doubtful; see the notes after them."], "r²SCAN+rVV10": {"top_eV": -1.71, "reaction_energy_with_the_by_product_in_the_gas_eV": -3.62}, "notes_on_the_results": {"doubts": ["Other bonds changed too, or an inhibitor was pushed up, and the energies include that."]}}, {"equation": "O–[C₃H₉Si]* + AlMe₂(OiPr) → O–AlMe(OiPr)* + [C₃H₉Si]Me, where the inhibitor's group is in square brackets", "doubts": ["Its way in between the inhibitors wasn't followed all the way from the gas, and may have a higher point."], "r²SCAN+rVV10": {"top_eV": -0.41, "reaction_energy_with_the_by_product_in_the_gas_eV": -0.58}}]}}, "comparison": {"about": "These are calculated steps on ideal slabs, and no forecast of whether or where a film grows, even where the methods agree. A rule that we built on such steps called 22 of 50 published cases of selective deposition rightly (44%), where always saying “no selectivity” gets 25. What follows comes from the same states as the rates above. The precursor's uptake is how often an empty site gains it for at least a second. Where the bound molecule stays that long, every collision is assumed to count, less any that a calculated saddle before that state turns back. Otherwise it's the collisions times the chance of its likeliest reaction that leaves its central atom there. It has a range where a product can fall back or carry that atom off, or where the whole molecule, if it ignored its neighbours, would fill most sites but leaves within a second, as the further step that uses that state up takes a second or no time. Where r²SCAN+rVV10 has a by-product leave within that second, its calculated exit is the further step, and gives no range. By our own criterion the inhibitor stays where a lone molecule takes the layer's form within 100 s at 100 Pa, and then can't return to the gas within a second. A form that loses an H to a metal, or an acidic one to a bare metallic nitride's N or a metal's adsorbed O (whose hop to the metal is assumed), stays instead unless it's over 0.2 eV uphill in free energy, with that H adsorbed or gone as H₂ at 0.1 Pa, and always where we lack the H's energy. The layer is then taken to be complete, unless heat removes one of its molecules, or takes one over the top of a scission on a metal (other than a β hydrogen's), within a second, which may only thin it, and the precursor then has no rate. Nor has it where a form that wouldn't last crosses such a top, or loses one of two fragments other than H, sooner than it returns to the gas. Otherwise, where no form stays the surface is taken to be clean, though a few molecules may still break there, and where only another form does, whose layer wasn't calculated, the precursor has no rate. A layer is full by our own cut-off on what a further molecule gains, and a missing molecule's site is as it was before the inhibitor came. Further bonds, cross-links and reactions of a molecule's leftover ligands are left out, and only a few sorts of loss were searched. A form that has given off a by-product is assumed not to return, though on a hydroxylated oxide it might, by taking a neighbouring OH's proton.", "the_inhibitor's_fate": {"Cu(111)": {"r²SCAN+rVV10": ["doesn't stay", "doesn't stay", "doesn't stay"], "rev-vdW-DF2": ["doesn't stay", "doesn't stay", "doesn't stay"], "optB88-vdW": ["doesn't stay", "doesn't stay", "doesn't stay"]}, "Al₂O₃": {"r²SCAN+rVV10": ["thins or decomposes", "thins or decomposes", "thins or decomposes"], "rev-vdW-DF2": ["thins or decomposes", "thins or decomposes", "thins or decomposes"], "optB88-vdW": ["stays", "thins or decomposes", "thins or decomposes"], "HSE06-D3(BJ)": ["thins or decomposes", "thins or decomposes", "thins or decomposes"], "ωB97M-V": ["thins or decomposes", "thins or decomposes", "thins or decomposes"]}}, "log10_of_the_precursor's_uptake_on_Cu(111)_over_that_on_Al₂O₃": {"without the inhibitor": {"r²SCAN+rVV10": [0.0, 0.0, 0.0], "rev-vdW-DF2": [-0.4, "-1.3 to -0.1", "-1.9 to -0.4"], "optB88-vdW": [-0.1, -0.6, "-1.3 to -0.2"], "spread": [0.4, 1.3, 1.9]}}, "at_250_C": {"the inhibitor": "By r²SCAN+rVV10, on Cu(111) the inhibitor doesn't stay, and on Al₂O₃ it thins or decomposes. On Al₂O₃ heat removes a better-held molecule of the layer in about 10^-4 s (C₃H₉OSi* + H* → C₃H₁₀OSi, +1.6 eV). What that leaves can differ from the calculated gap. On Al₂O₃ H₂O removes a better-held molecule of the layer in very roughly 10^2 s (C₃H₉OSi* + H₂O → C₃H₁₀OSi + OH*, +0.6 eV). What that leaves can differ from the calculated gap.", "without the inhibitor": "By r²SCAN+rVV10, on Cu(111) the precursor is taken up by reacting (AlMe₂(OiPr) → C₅H₁₂AlO* + H*, by C–H scission), at about 10^4 s⁻¹. On Cu(111) that holds only if the H that it loses doesn't return. On Al₂O₃ the precursor binds by 2.7 eV and stays, and is assumed to be taken up at every collision, which is an upper limit, as any barrier on its way in is left out. Its calculated uptake is within tenfold on the two by r²SCAN+rVV10 and optB88-vdW, but left undecided between the two by rev-vdW-DF2. It's over 1 s⁻¹ on both by all 3 methods."}}, "run_times": {"about": "Measured hours of all the calculations that this pair draws on, most of which other records share. A card is a GPU.", "programs": ["dft", "dft", "PET-MAD-S 1.6.0", "simple-dftd3 1.7"], "r²SCAN+rVV10": {"core_hours": 990.33}, "rev-vdW-DF2": {"core_hours": 98.73}, "optB88-vdW": {"core_hours": 94.94}, "HSE06-D3(BJ)": {"core_hours": 35.75, "card_hours": 0.12}, "ωB97M-V": {"core_hours": 134.52, "card_hours": 0.18}, "searches, and other runs": {"core_hours": 681.06, "card_hours": 0.28}}}